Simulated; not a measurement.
{"formula": "Tm5Si3C", "space_group": "P6_3/mcm", "property": "electric field gradients and quadrupole couplings", "method": {"name": "r²SCAN", "program": "our DFT code", "known_error": "In our tests on 74 crystals, 83 quadrupole couplings of various elements lay typically 10% from the measured ones, and within 25% four times in five, though small ones can be far off."}, "notes": ["The gradients are for atoms at rest. Vzz is the tensor's principal value of largest size. A site's number counts its element's sites in the structure's order.", "In our tests on five metals of lanthanides with 4f in the core, each relaxed in both codes, our DFT code's and VASP's gradients at atoms other than the lanthanide and Pt differed by up to a quarter, and small ones and their asymmetries by more.", "The remaining notes are on the crystal's structure and ground state.", "Tm is calculated as trivalent, with its 4f electrons held in the core, so their moment and levels are left out. Its PAW file is pslibrary's, regenerated with an added f projector that was set by agreement with VASP."], "caution": "Some of these results are doubtful; see the notes after them.", "values": {"sites": {"Tm1": {"Vzz_1e21_V_per_m2": null}, "Tm2": {"Vzz_1e21_V_per_m2": null}, "Si": {"Vzz_1e21_V_per_m2": 3.9, "asymmetry": 0.25}, "C": {"Vzz_1e21_V_per_m2": -1.2, "asymmetry": 0.0, "Vzz_axis": "along c"}}}, "structure": {"cell": {"a": 8.28, "c": 6.314}, "sites": [["Tm", "4d", "1/3", "2/3", 0], ["Tm", "6g", 0.2212, 0, 0.25], ["Si", "6g", 0.5891, 0, 0.25], ["C", "2b", 0, 0, 0]], "relaxed_in": "r²SCAN", "starting_structure": "a calculated one from the Materials Project"}, "ground_state": {"method": "r²SCAN", "program": "our DFT code", "energy_above_hull_meV_per_atom": 33, "magnetic_order_without_4f_moments": "none"}, "notes_on_the_results": {"notes": ["In 10²¹ V/m², Vzz comes out as −1.98 (asymmetry 0.00) at Tm1 and −14.9 (asymmetry 0.20) at Tm2. That isn't given as a value, since the 4f electrons are frozen as a round shell, which leaves out their own gradient.", "By Löwdin's projections, C's p orbital along the axis of Vzz holds 1.17 electrons, and the two across it 1.11 each on average. These counts move charge from anions to cations, so they compare only between sites with like neighbours, and to about 0.03 electron. In our tests an imbalance of under 0.2 electron followed the gradient poorly.", "At Si, a coarser mesh of k-points may change the gradient by up to a quarter, or by 0.04 × 10²¹ V/m² where it is small."]}, "run_times": {"this_property": ["Our DFT code, r²SCAN single point with electric field gradients (18 atoms, 640 k-points): 13 s on 16 vCPUs (AMD EPYC).", "Our DFT code, r²SCAN single point with electric field gradients (18 atoms, 288 k-points): 23 s on 4 vCPUs (AMD EPYC).", "Our DFT code, r²SCAN single point (18 atoms, 288 k-points): 32 s on 4 vCPUs (AMD EPYC).", "Together these used 7.1 vCPU-minutes."]}}